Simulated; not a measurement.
{"formula": "Cd2As3I", "space_group": "C2/c", "property": "spin–orbit splittings at the band edges", "method": {"name": "r²SCAN with spin–orbit coupling", "program": "dft", "known_error": "In our tests on 11 semiconductors with no atom heavier than tellurium, r²SCAN's split-off energies were typically 5% under the measured ones (in Carrier and Wei, arXiv:cond-mat/0403409), while its gaps are usually too narrow, and its spin splittings have had only one test against measurement (Sakano et al., arXiv:1205.3005)."}, "notes": ["The bands, and so the gap, were made self-consistent with spin–orbit coupling, with no atom moved.", "The crystal has an inversion, which with time reversal keeps every level twofold, so no band's spins are split.", "Coordinates of k are in the reciprocal axes of the conventional cell.", "The remaining notes are on the crystal's structure and ground state.", "The gap in r²SCAN+rVV10 is typically 20 to 30% too narrow, by our tests."], "structure": {"cell": {"a": 8.469, "b": 9.619, "c": 7.98, "beta": 100.77}, "sites": [["Cd", "8f", 0.2452, 0.1444, 0.2917], ["As", "4e", 0, 0.7903, 0.25], ["As", "8f", 0.1242, 0.0476, 0.9703], ["I", "4e", 0, 0.3733, 0.25]], "relaxed_in": "r²SCAN+rVV10", "starting_structure": "a measured one from the Crystallography Open Database"}, "values": {"r²SCAN_gap_without_the_coupling_eV": 1.12, "r²SCAN_gap_with_the_coupling_eV": 1.12, "valence_top_at": "near k = (0.78, 0, −0.2)", "conduction_bottom_at": "near k = (0, 0.5, 0)", "valence_spin_splitting_meV": 0, "valence_spin_splitting_coefficient_α_eV_Å": 0, "conduction_spin_splitting_meV": 0, "conduction_spin_splitting_coefficient_α_eV_Å": 0}, "ground_state": {"method": "r²SCAN+rVV10", "program": "dft", "energy_above_hull_meV_per_atom": 0, "magnetic_order": "none"}, "notes_on_the_results": {"notes": ["Without the coupling, neither edge is a threefold level that lies clear of the other bands, so no split-off energy is given."]}, "run_times": {"this_property": ["r²SCAN single point, 2 runs (12 atoms): 10 s (32 k-points) and 28 s (147 k-points) on 4 vCPUs (AMD EPYC).", "r²SCAN single point with band energies, 3 runs (12 atoms, 32 k-points): from 7 s (bands at 54 k-points) to 16 s (bands at 86 k-points) on 16 vCPUs (AMD EPYC), summing to 33 s.", "r²SCAN+SOC single point with band energies (12 atoms, 32 k-points, with a search for the band edges over many further k-points): 21 s on 16 vCPUs (AMD EPYC).", "Together these used 17 vCPU-minutes."]}}